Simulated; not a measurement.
{"formula": "MgFe2O4", "space_group": "Imma", "property": "the elastic constants, and the bulk, shear and Young's moduli", "method": {"name": "small strains, starting from the crystal as relaxed in LDA", "program": "our DFT code", "run_in": "LDA", "as_run": ["Our DFT code strained the relaxed crystal, in LDA."], "by_quantity": ["elastic constant C₁₁, elastic constant C₁₂, elastic constant C₁₃, elastic constant C₃₃, elastic constant C₄₄, elastic constant C₆₆: LDA; in the model cell's axes, which needn't be the real crystal's"], "in_general": "The cell is strained slightly along each independent direction, its atoms are relaxed, and the elastic constants are read from the stresses, in the ground state's own method and magnetic order. The moduli are Hill's means for a dense polycrystal at 0 K. They say how a perfect crystal gives at first, and nothing of when it yields or breaks. Our DFT code, VASP or ABINIT gives the forces and stresses, and our own scripts fit the constants to them. Outside our DFT code they also relax the atoms, and they correct VASP's stress for its cutoff.", "caveats": ["The ground state's runs didn't search the filling of the open d or f shell, so a state of lower energy, perhaps with a gap, may have been missed.", "The real crystal is a cubic spinel that is mostly inverse, with Mg and Fe mixed on the octahedral sites. This is an ordered model of the wholly inverse one, in Imma, whose a and b axes lie at 45° to the cube's."]}, "notes": ["Our DFT code strained the relaxed crystal, in LDA."], "structure": {"cell": {"a": 5.693, "b": 5.896, "c": 8.052}, "sites": [["Mg", "4a", 0, 0, 0], ["Fe", "4c", 0.25, 0.25, 0.25], ["Fe", "4e", 0, 0.25, 0.6232], ["O", "8h", 0, 0.0117, 0.2529], ["O", "8i", 0.2421, 0.25, 0.0186]], "relaxed_in": "LDA", "starting_structure": "a guess, made by putting its elements into the structure of NiFe2O4 from the Materials Project"}, "values": {"bulk_modulus_in_GPa": 175, "shear_modulus_in_GPa": 73, "Young's_modulus_in_GPa": 192}, "notes_on_the_results": {"notes": ["Elastic constants in GPa (atoms relaxed under strains of about 2%, x along a and y in the plane of a and b): C₁₁ = 240, C₁₂ = 115, C₁₃ = 117, C₂₂ = 305, C₂₃ = 156, C₃₃ = 272, C₄₄ = 91.4, C₅₅ = 88.7, C₆₆ = 51.2.", "A polycrystal, by Hill's mean: bulk modulus 175 GPa, shear modulus 72.9 GPa, Young's modulus 192 GPa, Poisson's ratio 0.32."]}, "run_times": {"this_calculation": ["Our DFT code, LDA relaxation in a fixed cell for the elastic constants, 7 runs (14 atoms, 12×12×12 k-mesh, spin-polarised): from 44 s (3 steps) to 12 min (6 steps) on 16 vCPUs, summing to 40 min."]}}